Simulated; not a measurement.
{"material": "amorphous SiO₂/largely crystalline HfO₂ with an oxide layer of Zr", "family": "dipole layers between amorphous silica and largely crystalline hafnia", "design": {"dopant": "Zr", "codopant": null, "share": 50}, "added_cations_1e14_per_cm2": {"Zr": 7.26}, "method": "Learned potentials made this structure. NEP89 quenched the two films, and PET-MAD relaxed them, and then, with every mass set to 25 u, melted the middle of the stack at 5000 K, held it at 3200 K for 4.5 ps, cooled it to 1400 K in 9 ps and then to 100 K, and relaxed it. r²SCAN at 500 eV (PAW, Γ point, dipole correction) then relaxed it for up to 12 steps, towards 0.12 eV/Å. Atoms tagged 0 stayed where the potentials put them, and those tagged 2 moved as one body. The undoped stacks' and crystalline oxides' values were calculated beforehand in the DFT code, with the same PAW files. A threshold shift is the vacuum step of a blank, which is the same stack with a layer of HfO₂, less this stack's.", "check_against_measurements": "This method missed its check: for six elements, differences between mean shifts were 0.32 V off, where 0.25 was allowed and predicting no change gives 0.44. That supports a large change's direction, and not its size. The other quantities are unchecked. No measured shift was compared for Zr.", "limits": "There is no silicon channel, gate metal or fixed charge, and the layer was put at the interface by hand. The potentials have no explicit long-range electrostatics. PET-MAD's energies favour large dipoles more than r²SCAN's do, so it probably exaggerates differences between layers. The slab's free faces can set its gap. The melt's height is fixed by an assumed volume for each oxide, which the added thickness mostly repeats.", "note": "This is one small glass. Its step scatters from glass to glass by 0.6 to 1.2 V, depending on the layer, so only the mean of many is a prediction. A state's shares are as the DFT code divides it among the atoms, and another division would give other shares.", "zero_of_the_shifts": "The blank only adds HfO₂ to HfO₂, which should shift nothing, yet its vacuum step lies 0.26 ± 0.05 V from that of the stack with no layer, for an unknown cause. So the zero of these shifts is unsure by about that much, and those from the blank were mostly more negative than the measured ones. This layer's mean shift is negative from the blank and positive from the stack with no layer, so the calculation doesn't show which way it moves a threshold.", "threshold_shift_of_all_cells_V": {"mean": -0.075, "standard_error": 0.065, "cells": 125, "mean_from_the_stack_with_no_layer": 0.199}, "r2SCAN": {"vacuum_step_hafnia_less_silica_eV": -0.213, "slab_gap_eV": 3.461, "highest_filled_state_shares": {"O": 0.95, "Si": 0.0, "Hf": 0.04, "Zr": 0.01}, "lowest_empty_state_shares": {"O": 0.32, "Si": 0.01, "Hf": 0.09, "Zr": 0.58}, "threshold_shift_V": -1.427, "largest_force_left_eV_per_angstrom": 0.05, "dopants": {"Zr": {"effective_coordination_number": 5.02, "oxygen_bond_angstrom": 2.073, "share_of_its_oxygens_on_Si": 0.3, "share_of_its_oxygens_on_Hf": 0.6}}, "Si_O_Si_bridges": 44, "oxygens_on_one_Si": 8, "O_O_bonds": 0}, "HSE06_on_that_structure": {"vacuum_step_hafnia_less_silica_eV": -0.241, "slab_gap_eV": 4.515}, "structure_from_the_learned_potentials": {"cell_angstrom": [10.5, 10.5, 29.0], "elements": "O O Si O Si O Si O O O O Si O Si O O Si O O O O O O Si O O O O Si O O O Si Si Si O O Si O O Si O Si O O Si Si O O Si O Si Si O Si Si O O O O O O O O O O O Si O O Si Si O O Hf Hf O O O Hf Hf O O O O Hf Hf O Hf O Hf Hf O O O O O O O Hf Hf O O O O O O O O O Hf Hf O O O Hf Hf O O Hf O Hf O O O O Hf O Hf Hf O Hf Hf O O O O O Hf O Hf O O O Zr O O O O Zr Zr Zr O O O O Zr O O O O Zr O O O Zr O Zr", "tags": "000011001110110101010000001100001000010110110011101011110100011001001010111221221112122122212111212211112111122112121222212221112221122212121221111111111111111111111111", "positions_angstrom": [[2.664, 7.051, 7.373], [5.564, 3.476, 7.845], [6.219, 0.589, 6.875], [2.446, 10.055, 8.785], [5.436, 4.348, 11.508], [3.549, 0.324, 11.883], [6.163, 3.412, 6.344], [1.375, 8.033, 5.34], [5.882, 0.375, 12.923], [6.733, 6.937, 9.975], [7.864, 1.691, 15.828], [8.824, 4.387, 7.162], [5.043, 5.923, 11.588], [5.388, 4.687, 14.376], [7.292, 1.156, 7.987], [0.681, 5.559, 11.278], [5.41, 6.345, 5.851], [4.077, 7.247, 9.633], [6.736, 7.254, 5.541], [0.258, 10.171, 9.918], [0.376, 8.959, 7.592], [8.032, 5.595, 7.842], [9.531, 3.603, 8.402], [0.558, 3.048, 8.424], [3.46, 4.846, 8.423], [6.916, 9.828, 6.14], [6.458, 5.863, 14.113], [8.182, 9.954, 10.101], [0.179, 8.973, 5.994], [4.008, 6.889, 5.157], [3.392, 2.081, 8.445], [5.607, 4.732, 5.527], [0.656, 3.851, 11.382], [7.649, 8.38, 6.332], [3.836, 6.4, 8.3], [9.908, 4.815, 6.022], [5.872, 1.86, 5.878], [9.571, 9.854, 10.928], [5.21, 6.528, 7.449], [1.247, 7.749, 9.78], [8.1, 2.981, 11.697], [7.77, 8.082, 7.942], [5.309, 7.257, 10.696], [9.329, 6.646, 9.689], [9.162, 8.438, 5.694], [3.307, 0.58, 7.822], [7.926, 6.806, 8.898], [9.724, 0.197, 12.284], [1.233, 6.948, 16.509], [0.934, 4.253, 5.916], [4.666, 3.559, 10.308], [4.21, 3.451, 8.708], [7.27, 0.761, 9.638], [7.05, 4.169, 11.372], [1.128, 9.182, 8.983], [5.09, 10.317, 11.619], [0.987, 2.714, 5.294], [5.778, 0.464, 10.249], [1.383, 4.032, 7.446], [1.86, 5.415, 5.283], [4.829, 0.07, 7.571], [1.058, 3.218, 9.933], [7.974, 1.97, 10.446], [2.594, 0.757, 6.367], [7.766, 3.491, 6.363], [9.612, 3.556, 11.8], [0.278, 0.039, 5.487], [2.464, 6.873, 5.753], [5.233, 8.677, 11.468], [0.528, 1.597, 7.676], [0.098, 6.95, 10.612], [1.073, 1.298, 6.146], [2.17, 3.909, 16.762], [8.556, 7.174, 18.592], [8.756, 5.342, 19.678], [2.445, 8.745, 23.423], [0.974, 8.748, 22.029], [9.959, 8.246, 11.555], [8.945, 8.756, 21.822], [2.446, 1.743, 23.422], [5.557, 0.136, 18.0], [7.792, 8.699, 13.661], [2.498, 3.694, 20.018], [1.299, 10.496, 23.843], [7.312, 5.772, 16.635], [2.446, 5.241, 23.42], [10.362, 3.494, 22.307], [9.682, 7.391, 14.784], [7.699, 5.246, 23.407], [3.744, 6.993, 23.792], [5.108, 6.995, 22.317], [8.87, 1.748, 19.568], [3.742, 10.494, 23.798], [1.692, 1.964, 18.373], [9.372, 3.739, 15.483], [1.045, 1.828, 14.854], [8.945, 1.745, 21.825], [3.513, 7.852, 15.812], [0.977, 5.243, 22.024], [5.106, 10.495, 22.319], [3.443, 1.894, 19.763], [4.518, 7.059, 20.234], [2.127, 10.476, 16.798], [10.358, 6.672, 20.213], [3.691, 8.749, 21.837], [5.784, 0.232, 16.016], [3.706, 1.586, 14.587], [3.983, 5.122, 14.987], [7.421, 8.54, 16.601], [6.221, 8.746, 22.023], [5.11, 3.494, 22.316], [1.132, 3.994, 18.58], [10.084, 3.435, 20.068], [6.223, 1.743, 22.03], [4.951, 3.403, 20.163], [10.364, 6.995, 22.305], [7.779, 3.815, 16.608], [8.996, 6.998, 23.775], [6.553, 10.493, 23.841], [7.698, 8.746, 23.408], [8.949, 5.247, 21.822], [0.164, 7.217, 18.295], [1.298, 3.495, 23.843], [8.994, 10.498, 23.785], [3.695, 1.742, 21.836], [9.509, 10.492, 15.07], [9.464, 2.029, 14.545], [10.209, 9.128, 17.447], [7.7, 1.744, 23.413], [10.36, 10.498, 22.31], [3.743, 3.49, 23.792], [0.919, 10.485, 18.616], [3.588, 8.853, 19.766], [6.223, 5.246, 22.022], [6.554, 3.498, 23.838], [1.301, 6.992, 23.838], [10.13, 0.221, 20.153], [8.994, 3.497, 23.778], [8.577, 10.261, 16.856], [3.695, 5.241, 21.836], [4.015, 5.157, 19.695], [0.977, 1.746, 22.028], [6.555, 6.997, 23.836], [4.887, 0.11, 20.049], [9.745, 9.029, 13.649], [1.454, 9.64, 13.94], [5.04, 8.723, 18.259], [7.892, 2.325, 13.197], [9.794, 1.199, 17.83], [2.551, 1.964, 16.339], [7.695, 7.242, 14.987], [6.54, 7.014, 18.118], [4.228, 1.667, 17.826], [5.105, 3.761, 13.007], [7.449, 0.452, 18.54], [6.063, 3.51, 15.37], [5.984, 1.482, 14.545], [1.573, 2.95, 12.388], [2.244, 5.742, 18.637], [2.427, 0.107, 19.973], [10.073, 5.187, 18.046], [3.102, 5.966, 16.573], [1.812, 8.492, 18.808], [6.792, 5.696, 19.545], [7.99, 3.377, 18.548], [1.84, 8.762, 15.775], [4.723, 5.781, 17.808], [2.254, 1.143, 13.21]]}, "structure_after_r2SCAN": {"cell_angstrom": [10.5, 10.5, 29.0], "elements": "O O Si O Si O Si O O O O Si O Si O O Si O O O O O O Si O O O O Si O O O Si Si Si O O Si O O Si O Si O O Si Si O O Si O Si Si O Si Si O O O O O O O O O O O Si O O Si Si O O Hf Hf O O O Hf Hf O O O O Hf Hf O Hf O Hf Hf O O O O O O O Hf Hf O O O O O O O O O Hf Hf O O O Hf Hf O O Hf O Hf O O O O Hf O Hf Hf O Hf Hf O O O O O Hf O Hf O O O Zr O O O O Zr Zr Zr O O O O Zr O O O O Zr O O O Zr O Zr", "tags": "000011001110110101010000001100001000010110110011101011110100011001001010111221221112122122212111212211112111122112121222212221112221122212121221111111111111111111111111", "positions_angstrom": [[2.664, 7.051, 7.373], [5.564, 3.476, 7.845], [6.219, 0.589, 6.875], [2.446, 10.055, 8.785], [5.433, 4.362, 11.45], [3.513, 0.321, 11.779], [6.163, 3.412, 6.344], [1.375, 8.033, 5.34], [5.82, 0.428, 12.877], [6.713, 6.943, 9.961], [7.822, 1.917, 15.679], [8.824, 4.387, 7.162], [4.989, 5.918, 11.513], [5.291, 4.772, 14.264], [7.292, 1.156, 7.987], [0.634, 5.584, 11.281], [5.41, 6.345, 5.851], [4.062, 7.287, 9.604], [6.736, 7.254, 5.541], [0.258, 10.192, 9.892], [0.376, 8.959, 7.592], [8.032, 5.595, 7.842], [9.531, 3.603, 8.402], [0.558, 3.048, 8.424], [3.46, 4.846, 8.423], [6.916, 9.828, 6.14], [6.332, 5.945, 13.915], [8.18, 9.966, 10.065], [0.179, 8.973, 5.994], [4.008, 6.889, 5.157], [3.392, 2.081, 8.445], [5.607, 4.732, 5.527], [0.649, 3.885, 11.378], [7.649, 8.38, 6.332], [3.836, 6.4, 8.3], [9.908, 4.815, 6.022], [5.872, 1.86, 5.878], [9.566, 9.889, 10.897], [5.21, 6.528, 7.449], [1.23, 7.759, 9.78], [8.071, 3.02, 11.628], [7.77, 8.082, 7.942], [5.288, 7.277, 10.676], [9.311, 6.665, 9.695], [9.162, 8.438, 5.694], [3.307, 0.58, 7.822], [7.914, 6.807, 8.9], [9.7, 0.272, 12.219], [1.115, 7.175, 16.263], [0.934, 4.253, 5.916], [4.664, 3.53, 10.287], [4.21, 3.451, 8.708], [7.266, 0.766, 9.624], [7.048, 4.225, 11.276], [1.127, 9.188, 8.984], [5.061, 10.335, 11.578], [0.987, 2.714, 5.294], [5.775, 0.472, 10.217], [1.383, 4.032, 7.446], [1.86, 5.415, 5.283], [4.829, 0.07, 7.571], [1.04, 3.239, 9.929], [7.972, 1.998, 10.39], [2.594, 0.757, 6.367], [7.766, 3.491, 6.363], [9.609, 3.526, 11.822], [0.278, 0.039, 5.487], [2.464, 6.873, 5.753], [5.22, 8.692, 11.448], [0.528, 1.597, 7.676], [0.071, 6.985, 10.623], [1.073, 1.298, 6.146], [1.967, 4.073, 16.549], [8.327, 7.322, 18.391], [8.531, 5.527, 19.47], [2.197, 8.945, 23.207], [0.727, 8.948, 21.813], [9.937, 8.293, 11.534], [8.698, 8.956, 21.606], [2.199, 1.943, 23.206], [5.374, 0.34, 17.889], [7.697, 8.842, 13.474], [2.239, 3.87, 19.811], [1.052, 10.696, 23.627], [7.107, 5.925, 16.443], [2.198, 5.441, 23.204], [10.115, 3.694, 22.091], [9.454, 7.447, 14.679], [7.452, 5.447, 23.191], [3.496, 7.194, 23.577], [4.861, 7.196, 22.101], [8.665, 1.925, 19.386], [3.495, 10.694, 23.582], [1.478, 2.144, 18.145], [9.338, 3.904, 15.251], [0.977, 1.911, 14.708], [8.698, 1.946, 21.609], [3.513, 7.914, 15.628], [0.73, 5.444, 21.808], [4.859, 10.695, 22.104], [3.192, 2.084, 19.57], [4.287, 7.247, 20.007], [2.026, 10.638, 16.661], [10.161, 6.851, 19.964], [3.444, 8.949, 21.621], [5.911, 0.407, 15.944], [3.66, 1.641, 14.491], [3.848, 5.175, 14.792], [7.214, 8.659, 16.413], [5.973, 8.947, 21.808], [4.862, 3.695, 22.1], [0.889, 4.16, 18.358], [9.873, 3.639, 19.856], [5.976, 1.944, 21.814], [4.693, 3.595, 19.941], [10.117, 7.196, 22.09], [7.759, 4.024, 16.427], [8.748, 7.199, 23.559], [6.305, 10.694, 23.626], [7.45, 8.947, 23.192], [8.701, 5.448, 21.606], [-0.064, 7.396, 18.053], [1.051, 3.696, 23.628], [8.747, 10.698, 23.569], [3.448, 1.942, 21.62], [9.373, 10.626, 14.956], [9.429, 2.166, 14.4], [9.916, 9.31, 17.334], [7.453, 1.944, 23.197], [10.113, 10.698, 22.094], [3.496, 3.691, 23.576], [0.684, 10.658, 18.395], [3.358, 9.039, 19.553], [5.976, 5.447, 21.806], [6.306, 3.699, 23.622], [1.054, 7.193, 23.622], [9.935, 0.423, 19.956], [8.746, 3.697, 23.562], [8.292, 10.468, 16.68], [3.447, 5.442, 21.62], [3.753, 5.344, 19.496], [0.729, 1.947, 21.812], [6.307, 7.198, 23.62], [4.659, 0.312, 19.865], [9.623, 9.122, 13.625], [1.425, 9.758, 13.823], [4.83, 8.935, 18.063], [7.774, 2.38, 13.103], [9.584, 1.386, 17.634], [2.438, 2.136, 16.193], [7.481, 7.384, 14.821], [6.32, 7.175, 17.922], [4.052, 1.854, 17.64], [5.097, 3.753, 12.933], [7.255, 0.631, 18.44], [5.991, 3.653, 15.278], [5.958, 1.651, 14.413], [1.608, 3.024, 12.347], [2.001, 5.9, 18.396], [2.203, 0.285, 19.748], [9.817, 5.343, 17.767], [2.92, 6.048, 16.361], [1.613, 8.656, 18.553], [6.57, 5.857, 19.341], [7.797, 3.556, 18.352], [1.904, 8.916, 15.638], [4.498, 5.926, 17.615], [2.234, 1.163, 13.118]]}, "run_times": ["melt and quench of 2 cells with the learned potential PET-MAD, 64 runs (168 atoms): 2,068 to 5,684 s each on 4 vCPUs (AMD EPYC, Intel Xeon).", "r²SCAN relaxation, 127 runs (168 atoms): 86 to 1,013 s each on 16 vCPUs (AMD EPYC, Intel Xeon).", "HSE06 single point, 4 runs (168 atoms): 453 to 601 s each on 16 vCPUs (AMD EPYC)."]}